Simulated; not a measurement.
{"formula": "IrPdPt", "space_group": "C2/m", "property": "Mössbauer parameters", "of": {"nucleus": "193Ir"}, "method": {"name": "r²SCAN", "program": "dft", "known_error": "These runs use's own PAW data, which differ from the ground state's."}, "notes": ["Spin–orbit coupling is left out, which can move the gradients at and beside Ir and Pt. In our tests it moved some heavy elements' by next to nothing, and Bi's in Bi₂Se₃ by over half."], "structure": {"cell": {"a": 8.688, "b": 3.899, "c": 5.512, "beta": 108.63}, "sites": [["Ir", "4i", 0.1644, 0, 0.0721], ["Pd", "4i", 0.1679, 0, 0.5815], ["Pt", "4i", 0.4979, 0, 0.2456]], "relaxed_in": "r²SCAN", "starting_structure": "a calculated one from the Alexandria database"}, "values": {"sites": {"Ir": {"isomer_shift_mm_per_s": -0.2, "quadrupole_splitting_mm_per_s": -0.37, "Vzz_1e21_V_per_m2": -2.29, "asymmetry": 0.55, "Vzz_axis": "towards a neighbouring Pd"}}}, "ground_state": {"method": "r²SCAN", "program": "dft", "energy_above_hull_meV_per_atom": 93, "magnetic_order": "none"}, "notes_on_the_results": {"notes": ["The parameters are for atoms at rest. Velocities are for the γ ray of 73 keV. The splitting has the sign of eQVzz, for the ground level's tabulated quadrupole moment Q of +751 mb (Stone, IAEA, INDC(NDS)-0833, 2021).", "By Löwdin's projections in the DFT code, Ir's d orbitals hold 7.87 electrons, and dxy + dx²−y² − (dxz + dyz)/2 − dz² is −0.10, with z along the axis of Vzz. These counts move charge from anions to cations, so they compare only between sites with like neighbours, and to about 0.03 electron. A positive imbalance makes Vzz more positive, but uneven p orbitals, which aren't counted, often outweigh it.", "The isomer shift is against Ir metal, from the density at the nucleus by a straight line that is fitted to the measured shifts of 7 sites. So few sites make the known error itself unsure, and five of them are complex ions, which we calculated in salts of our own choice."]}, "run_times": {"this_property": ["r²SCAN single point with electric field gradients (6 atoms, 4,500 k-points): 66 s on 16 vCPUs (Intel Xeon).", "r²SCAN single point with electric field gradients on a coarser k-mesh as a check (6 atoms, 2,160 k-points): 37 s on 4 vCPUs (Intel Xeon).", "r²SCAN single point (6 atoms, 972 k-points): 17 s on 4 vCPUs (AMD EPYC).", "Together these used 21 vCPU-minutes."]}}